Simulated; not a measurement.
{"formula": "Mg2P2O7", "space_group": "P2_1/c", "property": "large polarons", "method": {"name": "r²SCAN, by Fröhlich's model and Feynman's solution of it, from the band masses, the Born charges and the vibrations at Γ", "program": "dft", "known_error": "In our tests on six simple semiconductors and halides, the electrons' coupling lay within 20% of the value that follows from measurements in five (listed by Devreese, arXiv:cond-mat/0004497) and was half of it in CuCl (whose measured phonon we took from memory), and holes, edges of d or f bands and compounds of Pb, Bi or Po weren't tested."}, "notes": ["Masses are in electron masses, at the polar phonons' energy from each band edge, and α is the Fröhlich coupling. The model leaves out short-range forces, which can trap a carrier whatever its α.", "Here k is in the reciprocal vectors of the cell that is given.", "The remaining notes are on the crystal's structure and ground state.", "The gap in r²SCAN is typically 20 to 30% too narrow, by our tests."], "caution": "Some of these results are doubtful; see the notes after them.", "values": {"electron_frohlich_coupling": 2.16, "electron_polaron_binding_meV": 180, "electron_polaron_mass_m_e": 0.74, "hole_frohlich_coupling": 6.07, "hole_polaron_binding_meV": null, "hole_polaron_mass_m_e": null, "mean_longitudinal_polar_phonon_meV": 81}, "structure": {"cell": {"a": 6.954, "b": 8.29, "c": 9.07, "beta": 113.76}, "sites": [["Mg", "4e", 0.1967, 0.06, 0.3235], ["Mg", "4e", 0.2677, 0.0703, 0.8904], ["P", "4e", 0.0304, 0.7258, 0.9665], ["P", "4e", 0.4422, 0.732, 0.2589], ["O", "4e", 0.019, 0.0902, 0.6563], ["O", "4e", 0.0526, 0.6114, 0.3959], ["O", "4e", 0.124, 0.236, 0.4529], ["O", "4e", 0.2501, 0.6702, 0.0992], ["O", "4e", 0.3782, 0.2412, 0.2965], ["O", "4e", 0.3848, 0.6103, 0.811], ["O", "4e", 0.4774, 0.5974, 0.3816]], "relaxed_in": "r²SCAN", "starting_structure": "a calculated one from the Materials Project"}, "ground_state": {"method": "r²SCAN", "program": "dft", "energy_above_hull_meV_per_atom": 0, "magnetic_order": "none"}, "notes_on_the_results": {"notes": ["ε∞ is 2.59 and ε₀ is 6.54, and 1/ε∞ − 1/ε₀, as a mean over directions, is 0.231. The longitudinal polar modes that screen most lie between 40 and 154 meV. One mean stands for them only roughly.", "Electrons, at Γ: the conductivity mass is 0.48, and α uses ⟨√m⟩² = 0.48. Summed over the polar modes, α is 2.16, and with a mean phonon of 81 meV the length √(ħ/2mω) is 9.9 Å. The polaron is bound by 180 meV, and its mass is 0.74.", "Holes, at the zone-boundary point k = (0.5, 0, 0): the conductivity mass is 3.3, and α uses ⟨√m⟩² = 3.8. Summed over the polar modes, α is 6.07, and with a mean phonon of 81 meV the length √(ħ/2mω) is 3.5 Å. The polaron is bound by 553 meV, and its mass is 50. With the band's anisotropy, the coupling is taken to add to the polaron's mass as α = 7.07 would in a round band. By direction and band, the masses run from about 2.3 to 13 or more, so one mass stands for them only roughly. The polaron's binding and mass count as no value, since so strongly coupled a carrier may well trap itself and hop, which a large polaron's model doesn't describe."]}, "run_times": {"this_property": ["r²SCAN DFPT Γ-point phonons, permittivity and Born charges with their ground state (44 atoms, 24 k-points, further k-points of its own for the field's response): 3.8 min on 16 vCPUs (Intel Xeon).", "r²SCAN single point with band energies, 2 runs (44 atoms, 24 k-points, bands at 105 k-points): 22 to 23 s each on 16 vCPUs (AMD EPYC).", "Together these used 73 vCPU-minutes."]}}